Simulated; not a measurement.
{"formula": "Cu2Ga2TeS3", "space_group": "C2", "property": "point defect", "of": {"defect": "V on Cu's site"}, "method": {"name": "HSE06 supercell at one k-point, with the atoms held where r²SCAN left them after a search in PBEsol, and corrected for its size", "program": "VASP 6.6.1, with our DFT code for the band gap and the permittivities, and pydefect 0.10.1 for the correction", "known_error": "Twelve levels of V to Ni in five semiconductors, none an oxide or halide, lay 0.2 eV too near the valence band on average and up to 0.75."}, "notes": ["Charges from +4 to −2 were calculated, in a supercell of 48 atoms whose images lie 10.3 Å apart. There, at one mean-value k-point, away from Γ, VASP relaxed 42 defect structures with PBEsol, and then, with r²SCAN, the best at each charge that the defect held. A relaxation stops, often at its first step in the second functional, once it is predicted to gain under 4 meV more in the first or 8 meV in the second, and that gain is counted. One that runs out of steps may have up to 50 meV left. The size correction (after Kumagai and Oba) uses a static permittivity of 10.7 to 11.6 by axis.", "Where V has a partly filled d or f shell, its levels are less sure, since its structures and spins come from semilocal functionals, and a hybrid too can misplace such a shell.", "Only the nearest neighbours are listed, so longer bonds may be left out.", "The remaining notes are on the crystal's structure and ground state.", "r²SCAN puts Cu's and Ag's filled d levels too high, so such a compound's gap is typically 0.6 to 1.1 eV too narrow, and can close."], "values": {"host_band_gap_eV": 1.77, "stable_charges": [1, -1], "transition_levels": [{"charges": "+1/-1", "above_valence_band_eV": 1.41, "below_conduction_band_eV": 0.36}]}, "structure": {"cell": {"a": 12.141, "b": 5.484, "c": 5.513, "beta": 116.31}, "sites": [["Cu", "4c", 0.1382, 0, 0.8629], ["Ga", "4c", 0.1301, 0.5417, 0.3961], ["Te", "2a", 0, 0.2593, 0], ["S", "2b", 0, 0.78, 0.5], ["S", "4c", 0.25, 0.2769, 0.746]], "relaxed_in": "r²SCAN", "starting_structure": "a calculated one from the Open Quantum Materials Database"}, "ground_state": {"method": "r²SCAN", "program": "our DFT code", "energy_above_hull_meV_per_atom": 42, "magnetic_order": "none"}, "notes_on_the_results": {"notes": ["VASP then ran HSE06 on five of the defect's structures and on the perfect cell, with the atoms held. Those are the states that were stable in r²SCAN or might become so, with any other spin that lay lowest in PBEsol but that neither of the two could hold, and the hybrid hasn't tested any other charge. The valence-band top is the perfect cell's highest level, moved by r²SCAN's step from its k-point to the true top, and the gap of 1.8 eV is HSE06's by our DFT code. These values leave out spin–orbit coupling, which narrows the ground state's gap by 0.02 eV.", "As the Fermi level rises through the gap, the defect's charge goes from +1 to −1. (+1/−1) lies 1.41 eV above the valence-band top and 0.36 eV below the conduction-band bottom. It takes more than one electron at once (negative U), and there the charge 0 lies 0.25 eV higher.", "Counting from the valence-band top, the study from r²SCAN's energies, in the same gap, has (+2/+1) at 0.27 eV; (+1/−1) at 1.44 eV.", "At a charge of +1, with three unpaired electrons and 92% of the atoms' spin on one V, it has 3 S at 2.39 to 2.45 Å and 1 Te at 2.74 Å, where Cu had 3 S at 2.31 Å and 1 Te at 2.56 Å, and lies 0.3 Å off the site. At a charge of −1, with three unpaired electrons and 92% of the atoms' spin on one V, it has 3 S at 2.39 to 2.51 Å, 1 Ga at 2.58 Å and 1 Te at 2.76 Å, where Cu had 3 S at 2.31 Å and 1 Te at 2.56 Å, and lies 0.4 Å off the site, and one Ga atom has moved 0.8 Å towards the defect's site.", "In HSE06 some of the charge is in a band at a charge of +4, so that state is left out."]}, "run_times": {"this_property": ["Our DFT code, r²SCAN single point (8 atoms, 60 k-points): 8 s on 4 vCPUs (AMD EPYC).", "Our DFT code, HSE06 single point with band energies (8 atoms, 5×5×5 k-mesh, bands at 3 k-points): 2.5 min on 16 vCPUs (AMD EPYC).", "Our DFT code, r²SCAN single point with band energies (8 atoms, 128 k-points, bands at 4 k-points): 13 s on 4 vCPUs (AMD EPYC).", "Our DFT code, r²SCAN DFPT Γ-point phonons, permittivity and Born charges with their ground state (8 atoms, 128 k-points, 432-point k-mesh for the density and further k-points of its own for the field's response): 2.4 min on 16 vCPUs (AMD EPYC).", "pydefect, finite-size charge corrections, 46 runs: 2 to 3 s each on 4 vCPUs (AMD EPYC), summing to 1.7 min.", "Its runs, timed or not, include those on the perfect crystal, and the semilocal search for the defect's structures."]}}